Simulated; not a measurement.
{"formula": "Ti3Fe4Si4", "space_group": "Immm", "property": "magnetic ground state among collinear orders", "method": {"name": "r²SCAN", "program": "dft", "known_error": "On metals of V to Ni other than oxides and halides in our tests, it told rightly whether a magnet has a net moment or is an antiferromagnet in 82 of 96, made strong magnets' net moments 14% too large on average, and gave moments to 13 of 22 that have no magnetic order. Its competing phases and elements may have used any of our builds. Put on one zero, their energies agreed within 0.13 meV per atom in nine of ten, but about one magnetic run in fifty ended in another state."}, "notes": ["The moments are spins alone, and a site's is that within a sphere whose radius is about 0.4 of its atom's shortest bond.", "r²SCAN puts the magnetic metals Cr, Fe and Co too low in energy beside many of their compounds, so one that has been made can seem unstable, most of all where that element is among its competing phases.", "Plain r²SCAN's moments in the antiferromagnetic metals that we tested were about right where the measured ones are large, but 1 to 2 μB too high where those are about 2 μB or less. Plain r²SCAN also gives moments, small or large, to many metals that have no magnetic order."], "caution": "Some of these results are doubtful; see the notes after them.", "values": {"magnetic_order": "antiferromagnetic", "kind_of_order_is_decided_in_this_method": true, "net_moment_μB_per_formula_unit": 0.0, "site_moments_μB": {"Fe": [2.09, -2.09]}, "list_of_orders": [{"order": "parallel spins", "energy_meV_per_magnetic_atom": 0}, {"order": "the ground state's order (spins opposed in 1/3 of the Fe–Fe pairs at 2.64 Å, none at 3.58 Å and all at 4.36 Å)", "energy_meV_per_magnetic_atom": 16.6}, {"order": "spins opposed in none of the Fe–Fe pairs at 2.64 Å, none at 3.58 Å and all at 4.36 Å", "energy_meV_per_magnetic_atom": 18.6}, {"order": "spins opposed in 1/6 of the Fe–Fe pairs at 2.64 Å, half at 3.58 Å and half at 4.36 Å", "energy_meV_per_magnetic_atom": 50}, {"order": "spins opposed in all of the Fe–Fe pairs at 2.64 Å, none at 3.58 Å and all at 4.36 Å", "energy_meV_per_magnetic_atom": 100}]}, "structure": {"cell": {"a": 3.475, "b": 6.714, "c": 12.56}, "sites": [["Ti", "2a", 0, 0, 0], ["Ti", "4j", 0.5, 0, 0.3794], ["Fe", "8l", 0, 0.296, 0.326], ["Si", "4h", 0, 0.1882, 0.5], ["Si", "4i", 0, 0, 0.2213]], "relaxed_in": "r²SCAN", "starting_structure": "a guess, made by putting other elements into a known structure and scaling its cell"}, "ground_state": {"method": "r²SCAN", "program": "dft", "energy_above_hull_meV_per_atom": 77}, "notes_on_the_results": {"notes": ["By their coarse meshes of k-points, the list's energies can be several meV off.", "Spins are parallel out to 2.65 Å, and opposed in all of the Fe–Fe pairs at 2.74 Å and in none at 3.48 Å.", "This is the lowest state found from 28 collinear starts. The list's distances and energies, per Fe, are from rougher runs with fewer k-points, on the structure relaxed from parallel spins. With the two compared states relaxed and with the full k-points, this state lies 8.9 meV per Fe below parallel spins. The list leaves out further states, from +51 up.", "This order ends lower than in the list, after a relaxation that strains the crystal by up to 3.1%."]}}